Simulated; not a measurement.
{"formula": "Ba4SrPa3O12", "space_group": "Im-3m", "property": "magnetic ground state among collinear orders", "method": {"name": "r²SCAN", "program": "dft", "known_error": "On compounds of Ce, Yb and the actinides in our tests, it told rightly whether a magnet has a net moment or is an antiferromagnet in 29 of 41, and gave moments to 30 of 43 that have no magnetic order. Its competing phases and elements may have used any of our builds. Put on one zero, their energies agreed within 0.13 meV per atom in nine of ten, but about one magnetic run in fifty ended in another state."}, "notes": ["The moments are spins alone, and a site's is that within a sphere whose radius is about 0.4 of its atom's shortest bond.", "The values with spin–orbit coupling rest on a further run, with no atom moved and the spins started along c. All the others leave it out.", "The polarisation is averaged over about 0.1 eV.", "Few compounds of Pa have been made, so a missing competing phase is likelier than usual.", "r²SCAN can give a metal moments that are too large, or that the real one lacks, and can choose the wrong order."], "caution": "Some of these results are doubtful; see the notes after them.", "structure": {"cell": {"a": 8.972}, "sites": [["Ba", "8c", 0.25, 0.25, 0.25], ["Sr", "2a", 0, 0, 0], ["Pa", "6b", 0, 0.5, 0.5], ["O", "12d", 0.25, 0, 0.5], ["O", "12e", 0.2669, 0, 0]], "relaxed_in": "r²SCAN", "starting_structure": "a calculated one from the Alexandria database"}, "values": {"magnetic_order": "ferrimagnetic", "kind_of_order_is_decided_in_this_method": false, "net_moment_μB_per_formula_unit": 0.33, "magnetisation_T": 0.011, "site_moments_μB": {"Pa": [0.24, -0.24]}, "spin_polarisation_at_fermi_level_percent": 33, "with_spin_orbit": {"sizes_of_spin_moments_μB": {"Pa": 0.2}, "net_spin_moment_μB_per_formula_unit": 0.29}, "without_it_on_the_same_k_points": {"sizes_of_spin_moments_μB": {"Pa": 0.24}, "net_spin_moment_μB_per_formula_unit": 0.33}, "list_of_orders": [{"order": "the ground state's order (spins opposed in 2/3 of the Pa–Pa pairs at 4.49 Å)", "energy_meV_per_magnetic_atom": -0.1}, {"order": "parallel spins", "energy_meV_per_magnetic_atom": 0}, {"order": "spins opposed in all of the Pa–Pa pairs at 4.49 Å", "energy_meV_per_magnetic_atom": 7.6}, {"order": "spins opposed in 1/3 of the Pa–Pa pairs at 4.49 Å", "energy_meV_per_magnetic_atom": 7.8}]}, "ground_state": {"method": "r²SCAN", "program": "dft", "energy_above_hull_meV_per_atom": 44}, "notes_on_the_results": {"notes": ["By their coarse meshes of k-points, the list's energies can be several meV off.", "The magnetic order is undecided, since the lowest states are too close to rank with confidence. One of them has a net moment of 1.0 μB per formula unit, and the values are for another. Spins are opposed in 2/3 of the Pa–Pa pairs at 4.49 Å and in 2/3 at 6.34 Å. The pairs that O bridges at over 140° are Pa–O–Pa at 4.49 Å (180°), 2/3 opposed.", "This is the lowest state found from 13 collinear starts. The list's distances and energies, per Pa, are from rougher runs with fewer k-points, on the structure relaxed from parallel spins. With the full k-points, and relaxed only where that promised a gain, this state lies 0.2 meV per Pa below parallel spins. Relaxing this order promised next to no gain, so its structure is the one to which the parallel start relaxed. The list leaves out the state without moments, which lies at +54.", "The ground state's Fermi level lies less than 0.1 eV above a gap of about 3.5 eV, with 1 electron between them for every 20 atoms. A functional without exact exchange, or a high symmetry, can spread out a carrier that the real crystal traps. It isn't a half-metal: the minority spin has a gap of 3.52 eV, but the Fermi level lies 0.08 eV above it. r²SCAN puts the filled 5f levels of protactinium too high and the empty ones too low, which can close a gap, and then makes its magnetic order and spin polarisation unreliable. Such salts are usually insulators, so the real crystal may well have a gap."]}}